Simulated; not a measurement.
{"formula": "As4O6", "space_group": "Fd-3m", "property": "Bader charges", "method": {"name": "r²SCAN+rVV10, with Bader's analysis of the density", "program": "our DFT code", "known_error": "In our tests on over 100 crystals, our DFT code's and VASP's mean charges of an element differed by 0.01 e in the median, and by about 0.3 e at most, in perchlorates, where our DFT code's match a calculation with all the electrons."}, "notes": ["A Bader charge is not an oxidation state: in a salt it's usually smaller, and in an alloy it also counts how the atoms share the space.", "Our own script averages the atoms' charges, and gives any maximum of the density on a bond between two like atoms of a non-metal or metalloid to those atoms.", "The remaining notes are on the crystal's structure and ground state.", "A real form can lie above another if it is made at high pressure or temperature. DFT can also misrank two forms, as r²SCAN puts rutile above anatase, and hcp Co above bcc.", "In a crystal of molecules, the gap in r²SCAN+rVV10 was typically 35 to 45% narrower than by G₀W₀ in our tests."], "caution": "The crystal's structure or ground state is in some doubt; see the notes after the results.", "structure": {"origin_choice": 2, "cell": {"a": 10.925}, "sites": [["As", "32e", 0.2299, 0.2299, 0.2299], ["O", "48f", 0.3018, 0.125, 0.125]], "relaxed_in": "r²SCAN+rVV10", "starting_structure": "a measured one from the Crystallography Open Database"}, "values": {"mean_charges_e": {"As": 1.86, "O": -1.24}, "mean_basin_volumes_Å3": {"As": 18.9, "O": 13.8}}, "ground_state": {"method": "r²SCAN+rVV10", "program": "our DFT code", "energy_above_hull_meV_per_atom": 8, "magnetic_order": "none"}, "notes_on_the_results": {"notes": ["The basins leave out 3% of the cell, where the density is under 0.001 electrons per bohr³.", "The remaining notes are on the crystal's structure and ground state.", "The crystal lies 8 meV per atom above another structure of this formula, a measured one (COD 9009693) in space group P2_1/c, whose strongest bonds, judged by their lengths, form layers."]}, "run_times": {"this_property": ["Our DFT code, r²SCAN+rVV10 single point with Bader charges (20 atoms, 5×5×5 k-mesh): 19 s on 4 vCPUs (AMD EPYC)."]}}